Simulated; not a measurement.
{"series": "A free film of Hf0.5Zr0.5O2 with faces that come from the fluorite cube's {100}, 6 layers of cations thick, at its crystal's own lattice, with 2 × (O replaced by NH) on each face of the cell", "what_changes": "the phase and its face", "about": "These values are gathered from the members' own records, and the series may have further members that aren't given here. A pair of members is compared in the methods that have both. The methods disagree on it if two put it in opposite orders, each by more than any stated margin, and it's otherwise too close to tell if one is within that margin. Signs are counted likewise. A percentage is null where the mean size is within the margin. Agreement between methods doesn't show that they're right.", "quantities": [{"quantity": "the mean surface energy of its two faces, against free NH3 and H2O at 0 K, in J/m²", "methods_and_checks": ["Single points, in VASP unless another code is named, on r²SCAN+rVV10 structures that the learned potential PET-MAD searched, at 0 K with static nuclei. One-shot HSE06 is HSE06's energy and levels on r²SCAN+rVV10's orbitals, without self-consistency. It hasn't been checked against measurements. A search with twice the effort, from another seed, found a lower form, by over 0.02 J/m², in 3 of 34 films with an ending or moved ions that keep their phase. The largest gain was 0.09 J/m², or 8% of their mean surface energy. The records give the forms so found, but a film with no such start may have missed as much."], "members": [{"member": "antipolar orthorhombic (Pbca), (100)", "note": "The bare film that its change counts from is only metastable, 0.36 J/m² over one that has left the phase, in r²SCAN+rVV10.", "r²SCAN+rVV10": 3.328, "r²SCAN": 3.115, "PBEsol": 2.776, "LDA": 2.967, "one-shot HSE06": 2.843, "HSE06": 2.837}, {"member": "monoclinic (P2₁/c), (001)", "r²SCAN+rVV10": 3.166, "r²SCAN": 2.955, "PBEsol": 2.725, "LDA": 2.992, "one-shot HSE06": 2.694, "HSE06": 2.691}, {"member": "monoclinic (P2₁/c), (010)", "r²SCAN+rVV10": 2.965, "r²SCAN": 2.791, "PBEsol": 2.551, "LDA": 2.774, "one-shot HSE06": 2.557, "HSE06": 2.556}, {"member": "monoclinic (P2₁/c), (100)", "r²SCAN+rVV10": 3.075, "r²SCAN": 2.887, "PBEsol": 2.585, "LDA": 2.784, "one-shot HSE06": 2.649, "HSE06": 2.646}, {"member": "polar orthorhombic (Pca2₁), (001)", "note": "It has left its phase, as it was cut, and its middle fits the monoclinic (P2₁/c) crystal."}, {"member": "polar orthorhombic (Pca2₁), (010)", "note": "The bare film that its change counts from is only metastable, 0.40 J/m² over one that has left the phase, in r²SCAN+rVV10.", "r²SCAN+rVV10": 3.294, "r²SCAN": 3.09, "PBEsol": 2.747, "LDA": 2.935, "one-shot HSE06": 2.826, "HSE06": 2.821}, {"member": "polar orthorhombic (Pca2₁), (100)", "note": "The bare film that its change counts from is only metastable, 0.04 J/m² over one that has left the phase, in r²SCAN+rVV10.", "r²SCAN+rVV10": 3.236, "r²SCAN": 3.017, "PBEsol": 2.762, "LDA": 3.01, "one-shot HSE06": 2.735, "HSE06": 2.731}, {"member": "tetragonal (P4₂/nmc), (001)", "note": "A film that we count as having left this phase is 0.06 J/m² lower in r²SCAN+rVV10. The bare film that its change counts from is only metastable, 0.13 J/m² over one that has left the phase, in r²SCAN+rVV10.", "r²SCAN+rVV10": 3.119, "r²SCAN": 2.898, "PBEsol": 2.749, "LDA": 3.011, "one-shot HSE06": 2.677, "HSE06": 2.679}, {"member": "tetragonal (P4₂/nmc), (110)", "note": "A film that we count as having left this phase is 0.40 J/m² lower in r²SCAN+rVV10. Any faces with which it leaves its phase are passed over, so its faces needn't be those that it has at other thicknesses. The bare film that its change counts from is only metastable, 0.64 J/m² over one that has left the phase, in r²SCAN+rVV10.", "r²SCAN+rVV10": 3.27, "r²SCAN": 3.046, "PBEsol": 2.815, "LDA": 3.097, "one-shot HSE06": 2.79, "HSE06": 2.787}], "agreement": {"margin": 0.02, "all methods": {"on_each_member's_sign": {"agree": 8, "disagree": 0}, "on_each_pair's_order": {"agree": 14, "disagree": 9, "too_close_to_tell": 5}}, "r²SCAN against r²SCAN+rVV10": {"on_each_member's_sign": {"agree": 8, "disagree": 0}, "on_each_pair's_order": {"agree": 27, "disagree": 0, "too_close_to_tell": 1}, "mean_difference": -0.207, "mean_absolute_difference_as_percent_of_the_mean_size": 6.5, "mean_absolute_difference_in_changes_between_members_as_percent_of_their_mean_size": 13.5}, "PBEsol against r²SCAN+rVV10": {"on_each_member's_sign": {"agree": 8, "disagree": 0}, "on_each_pair's_order": {"agree": 21, "disagree": 3, "too_close_to_tell": 4}, "mean_difference": -0.468, "mean_absolute_difference_as_percent_of_the_mean_size": 14.7, "mean_absolute_difference_in_changes_between_members_as_percent_of_their_mean_size": 50.6}, "LDA against r²SCAN+rVV10": {"on_each_member's_sign": {"agree": 8, "disagree": 0}, "on_each_pair's_order": {"agree": 16, "disagree": 8, "too_close_to_tell": 4}, "mean_difference": -0.235, "mean_absolute_difference_as_percent_of_the_mean_size": 7.4, "mean_absolute_difference_in_changes_between_members_as_percent_of_their_mean_size": 74.2}, "one-shot HSE06 against r²SCAN+rVV10": {"on_each_member's_sign": {"agree": 8, "disagree": 0}, "on_each_pair's_order": {"agree": 26, "disagree": 0, "too_close_to_tell": 2}, "mean_difference": -0.46, "mean_absolute_difference_as_percent_of_the_mean_size": 14.5, "mean_absolute_difference_in_changes_between_members_as_percent_of_their_mean_size": 25.6}, "HSE06 against r²SCAN+rVV10": {"on_each_member's_sign": {"agree": 8, "disagree": 0}, "on_each_pair's_order": {"agree": 26, "disagree": 0, "too_close_to_tell": 2}, "mean_difference": -0.463, "mean_absolute_difference_as_percent_of_the_mean_size": 14.6, "mean_absolute_difference_in_changes_between_members_as_percent_of_their_mean_size": 26.8}}}, {"quantity": "the film's energy over the compound's usual crystal, against free NH3 and H2O at 0 K, in meV per cation", "methods_and_checks": ["Single points, in VASP unless another code is named, on r²SCAN+rVV10 structures that the learned potential PET-MAD searched, at 0 K with static nuclei. One-shot HSE06 is HSE06's energy and levels on r²SCAN+rVV10's orbitals, without self-consistency. It hasn't been checked against measurements. A search with twice the effort, from another seed, found a lower form, by over 0.02 J/m², in 3 of 34 films with an ending or moved ions that keep their phase. The largest gain was 0.09 J/m², or 8% of their mean surface energy. The records give the forms so found, but a film with no such start may have missed as much."], "members": [{"member": "antipolar orthorhombic (Pbca), (100)", "note": "The bare film that its change counts from is only metastable, 0.36 J/m² over one that has left the phase, in r²SCAN+rVV10.", "r²SCAN+rVV10": 939.9, "r²SCAN": 900.5, "PBEsol": 806.9, "LDA": 845.6, "one-shot HSE06": 839.2, "HSE06": 838.2}, {"member": "monoclinic (P2₁/c), (001)", "r²SCAN+rVV10": 876.5, "r²SCAN": 818.0, "PBEsol": 754.4, "LDA": 828.2, "one-shot HSE06": 745.7, "HSE06": 745.0}, {"member": "monoclinic (P2₁/c), (010)", "r²SCAN+rVV10": 819.3, "r²SCAN": 771.3, "PBEsol": 704.8, "LDA": 766.6, "one-shot HSE06": 706.6, "HSE06": 706.3}, {"member": "monoclinic (P2₁/c), (100)", "r²SCAN+rVV10": 877.9, "r²SCAN": 824.1, "PBEsol": 738.0, "LDA": 794.6, "one-shot HSE06": 756.2, "HSE06": 755.3}, {"member": "polar orthorhombic (Pca2₁), (001)", "note": "It has left its phase, as it was cut, and its middle fits the monoclinic (P2₁/c) crystal.", "r²SCAN+rVV10": 878.3, "r²SCAN": 823.9, "PBEsol": 759.8, "LDA": 827.8, "one-shot HSE06": 758.5, "HSE06": 758.2}, {"member": "polar orthorhombic (Pca2₁), (010)", "note": "The bare film that its change counts from is only metastable, 0.40 J/m² over one that has left the phase, in r²SCAN+rVV10.", "r²SCAN+rVV10": 949.0, "r²SCAN": 908.4, "PBEsol": 814.4, "LDA": 854.3, "one-shot HSE06": 847.1, "HSE06": 845.9}, {"member": "polar orthorhombic (Pca2₁), (100)", "note": "The bare film that its change counts from is only metastable, 0.04 J/m² over one that has left the phase, in r²SCAN+rVV10.", "r²SCAN+rVV10": 897.2, "r²SCAN": 854.9, "PBEsol": 787.8, "LDA": 841.9, "one-shot HSE06": 791.6, "HSE06": 791.1}, {"member": "tetragonal (P4₂/nmc), (001)", "note": "A film that we count as having left this phase is 0.06 J/m² lower in r²SCAN+rVV10. The bare film that its change counts from is only metastable, 0.13 J/m² over one that has left the phase, in r²SCAN+rVV10.", "r²SCAN+rVV10": 926.2, "r²SCAN": 886.5, "PBEsol": 839.8, "LDA": 887.3, "one-shot HSE06": 839.4, "HSE06": 838.7}, {"member": "tetragonal (P4₂/nmc), (110)", "note": "A film that we count as having left this phase is 0.40 J/m² lower in r²SCAN+rVV10. Any faces with which it leaves its phase are passed over, so its faces needn't be those that it has at other thicknesses. The bare film that its change counts from is only metastable, 0.64 J/m² over one that has left the phase, in r²SCAN+rVV10.", "r²SCAN+rVV10": 987.1, "r²SCAN": 945.2, "PBEsol": 874.6, "LDA": 929.7, "one-shot HSE06": 887.0, "HSE06": 885.3}], "agreement": {"margin": 3.0, "all methods": {"on_each_member's_sign": {"agree": 9, "disagree": 0}, "on_each_pair's_order": {"agree": 31, "disagree": 3, "too_close_to_tell": 2}}, "r²SCAN against r²SCAN+rVV10": {"on_each_member's_sign": {"agree": 9, "disagree": 0}, "on_each_pair's_order": {"agree": 33, "disagree": 0, "too_close_to_tell": 3}, "mean_difference": -46.5, "mean_absolute_difference_as_percent_of_the_mean_size": 5.1, "mean_absolute_difference_in_changes_between_members_as_percent_of_their_mean_size": 14.4}, "PBEsol against r²SCAN+rVV10": {"on_each_member's_sign": {"agree": 9, "disagree": 0}, "on_each_pair's_order": {"agree": 31, "disagree": 2, "too_close_to_tell": 3}, "mean_difference": -119.0, "mean_absolute_difference_as_percent_of_the_mean_size": 13.1, "mean_absolute_difference_in_changes_between_members_as_percent_of_their_mean_size": 31.9}, "LDA against r²SCAN+rVV10": {"on_each_member's_sign": {"agree": 9, "disagree": 0}, "on_each_pair's_order": {"agree": 31, "disagree": 2, "too_close_to_tell": 3}, "mean_difference": -63.9, "mean_absolute_difference_as_percent_of_the_mean_size": 7.1, "mean_absolute_difference_in_changes_between_members_as_percent_of_their_mean_size": 40.7}, "one-shot HSE06 against r²SCAN+rVV10": {"on_each_member's_sign": {"agree": 9, "disagree": 0}, "on_each_pair's_order": {"agree": 32, "disagree": 0, "too_close_to_tell": 4}, "mean_difference": -109.0, "mean_absolute_difference_as_percent_of_the_mean_size": 12.0, "mean_absolute_difference_in_changes_between_members_as_percent_of_their_mean_size": 27.3}, "HSE06 against r²SCAN+rVV10": {"on_each_member's_sign": {"agree": 9, "disagree": 0}, "on_each_pair's_order": {"agree": 32, "disagree": 0, "too_close_to_tell": 4}, "mean_difference": -110.0, "mean_absolute_difference_as_percent_of_the_mean_size": 12.1, "mean_absolute_difference_in_changes_between_members_as_percent_of_their_mean_size": 26.9}}}, {"quantity": "the film's gap, in eV", "methods_and_checks": ["Single points, in VASP unless another code is named, on r²SCAN+rVV10 structures that the learned potential PET-MAD searched, at 0 K with static nuclei. One-shot HSE06 is HSE06's energy and levels on r²SCAN+rVV10's orbitals, without self-consistency. The crystals' ionisation energies in HSE06, one-shot or self-consistent, against 9 from photoemission on oxides and GaN: 7% off on average (our mark is 10%), and 3 are too large in size; the changes between them are 71% off (mark 50%), and 24 of 27 go the right way. This missed our marks. A search with twice the effort, from another seed, found a lower form, by over 0.02 J/m², in 3 of 34 films with an ending or moved ions that keep their phase. The largest gain was 0.09 J/m², or 8% of their mean surface energy. The records give the forms so found, but a film with no such start may have missed as much. With hydrogen on the faces, the levels depend on which of several nearly tied arrangements is lowest. In 33 of our first 94 watered films with several forms, those within 0.1 eV of each other differed by over 0.5 eV in the vacuum's step, and by up to 1.9 eV, or 30% of an ionisation energy. One-shot gaps are wider than self-consistent ones by 10% in TiO2, 32% in CeO2, and within 5% of them in our other compounds that had both."], "members": [{"member": "antipolar orthorhombic (Pbca), (100)", "note": "The bare film that its change counts from is only metastable, 0.36 J/m² over one that has left the phase, in r²SCAN+rVV10.", "r²SCAN+rVV10": 3.73, "one-shot HSE06": 4.71, "HSE06": 4.65}, {"member": "monoclinic (P2₁/c), (001)", "r²SCAN+rVV10": 3.52, "one-shot HSE06": 4.48, "HSE06": 4.4}, {"member": "monoclinic (P2₁/c), (010)", "r²SCAN+rVV10": 3.86, "one-shot HSE06": 4.91, "HSE06": 4.85}, {"member": "monoclinic (P2₁/c), (100)", "r²SCAN+rVV10": 3.94, "one-shot HSE06": 4.94, "HSE06": 4.87}, {"member": "polar orthorhombic (Pca2₁), (001)", "note": "It has left its phase, as it was cut, and its middle fits the monoclinic (P2₁/c) crystal.", "r²SCAN+rVV10": 3.66, "one-shot HSE06": 4.52, "HSE06": 4.39}, {"member": "polar orthorhombic (Pca2₁), (010)", "note": "The bare film that its change counts from is only metastable, 0.40 J/m² over one that has left the phase, in r²SCAN+rVV10.", "r²SCAN+rVV10": 3.71, "one-shot HSE06": 4.7, "HSE06": 4.63}, {"member": "polar orthorhombic (Pca2₁), (100)", "note": "The bare film that its change counts from is only metastable, 0.04 J/m² over one that has left the phase, in r²SCAN+rVV10.", "r²SCAN+rVV10": 3.18, "one-shot HSE06": 4.17, "HSE06": 4.08}, {"member": "tetragonal (P4₂/nmc), (001)", "note": "A film that we count as having left this phase is 0.06 J/m² lower in r²SCAN+rVV10. The bare film that its change counts from is only metastable, 0.13 J/m² over one that has left the phase, in r²SCAN+rVV10.", "r²SCAN+rVV10": 2.79, "one-shot HSE06": 3.72, "HSE06": 3.65}, {"member": "tetragonal (P4₂/nmc), (110)", "note": "A film that we count as having left this phase is 0.40 J/m² lower in r²SCAN+rVV10. Any faces with which it leaves its phase are passed over, so its faces needn't be those that it has at other thicknesses. The bare film that its change counts from is only metastable, 0.64 J/m² over one that has left the phase, in r²SCAN+rVV10.", "r²SCAN+rVV10": 3.29, "one-shot HSE06": 4.29, "HSE06": 4.21}], "agreement": {"margin": 0.05, "all methods": {"on_each_member's_sign": {"agree": 9, "disagree": 0}, "on_each_pair's_order": {"agree": 32, "disagree": 0, "too_close_to_tell": 4}}, "one-shot HSE06 against r²SCAN+rVV10": {"on_each_member's_sign": {"agree": 9, "disagree": 0}, "on_each_pair's_order": {"agree": 32, "disagree": 0, "too_close_to_tell": 4}, "mean_difference": 0.973, "mean_absolute_difference_as_percent_of_the_mean_size": 27.7, "mean_absolute_difference_in_changes_between_members_as_percent_of_their_mean_size": 13.7}, "HSE06 against r²SCAN+rVV10": {"on_each_member's_sign": {"agree": 9, "disagree": 0}, "on_each_pair's_order": {"agree": 32, "disagree": 0, "too_close_to_tell": 4}, "mean_difference": 0.894, "mean_absolute_difference_as_percent_of_the_mean_size": 25.4, "mean_absolute_difference_in_changes_between_members_as_percent_of_their_mean_size": 17.5}}}, {"quantity": "the crystal's ionisation energy through the film's faces, as their mean, in eV", "methods_and_checks": ["Single points, in VASP unless another code is named, on r²SCAN+rVV10 structures that the learned potential PET-MAD searched, at 0 K with static nuclei. One-shot HSE06 is HSE06's energy and levels on r²SCAN+rVV10's orbitals, without self-consistency. The crystals' ionisation energies in HSE06, one-shot or self-consistent, against 9 from photoemission on oxides and GaN: 7% off on average (our mark is 10%), and 3 are too large in size; the changes between them are 71% off (mark 50%), and 24 of 27 go the right way. This missed our marks. A search with twice the effort, from another seed, found a lower form, by over 0.02 J/m², in 3 of 34 films with an ending or moved ions that keep their phase. The largest gain was 0.09 J/m², or 8% of their mean surface energy. The records give the forms so found, but a film with no such start may have missed as much. With hydrogen on the faces, the levels depend on which of several nearly tied arrangements is lowest. In 33 of our first 94 watered films with several forms, those within 0.1 eV of each other differed by over 0.5 eV in the vacuum's step, and by up to 1.9 eV, or 30% of an ionisation energy. One-shot gaps are wider than self-consistent ones by 10% in TiO2, 32% in CeO2, and within 5% of them in our other compounds that had both."], "members": [{"member": "antipolar orthorhombic (Pbca), (100)", "note": "The bare film that its change counts from is only metastable, 0.36 J/m² over one that has left the phase, in r²SCAN+rVV10.", "r²SCAN+rVV10": 6.3, "one-shot HSE06": 7.06, "HSE06": 6.98}, {"member": "monoclinic (P2₁/c), (001)", "r²SCAN+rVV10": 6.01, "one-shot HSE06": 6.75, "HSE06": 6.65}, {"member": "monoclinic (P2₁/c), (010)", "r²SCAN+rVV10": 5.84, "one-shot HSE06": 6.57, "HSE06": 6.48}, {"member": "monoclinic (P2₁/c), (100)", "r²SCAN+rVV10": 6.15, "one-shot HSE06": 6.88, "HSE06": 6.81}, {"member": "polar orthorhombic (Pca2₁), (001)", "note": "It has left its phase, as it was cut, and its middle fits the monoclinic (P2₁/c) crystal."}, {"member": "polar orthorhombic (Pca2₁), (010)", "note": "The bare film that its change counts from is only metastable, 0.40 J/m² over one that has left the phase, in r²SCAN+rVV10.", "r²SCAN+rVV10": 6.2, "one-shot HSE06": 6.96, "HSE06": 6.88}, {"member": "polar orthorhombic (Pca2₁), (100)", "note": "The bare film that its change counts from is only metastable, 0.04 J/m² over one that has left the phase, in r²SCAN+rVV10.", "r²SCAN+rVV10": 5.9, "one-shot HSE06": 6.65, "HSE06": 6.55}, {"member": "tetragonal (P4₂/nmc), (001)", "note": "A film that we count as having left this phase is 0.06 J/m² lower in r²SCAN+rVV10. The bare film that its change counts from is only metastable, 0.13 J/m² over one that has left the phase, in r²SCAN+rVV10.", "r²SCAN+rVV10": 6.4, "one-shot HSE06": 7.11, "HSE06": 7.1}, {"member": "tetragonal (P4₂/nmc), (110)", "note": "A film that we count as having left this phase is 0.40 J/m² lower in r²SCAN+rVV10. Any faces with which it leaves its phase are passed over, so its faces needn't be those that it has at other thicknesses. The bare film that its change counts from is only metastable, 0.64 J/m² over one that has left the phase, in r²SCAN+rVV10.", "r²SCAN+rVV10": 6.08, "one-shot HSE06": 6.78, "HSE06": 6.69}], "agreement": {"margin": 0.05, "all methods": {"on_each_member's_sign": {"agree": 8, "disagree": 0}, "on_each_pair's_order": {"agree": 25, "disagree": 0, "too_close_to_tell": 3}}, "one-shot HSE06 against r²SCAN+rVV10": {"on_each_member's_sign": {"agree": 8, "disagree": 0}, "on_each_pair's_order": {"agree": 25, "disagree": 0, "too_close_to_tell": 3}, "mean_difference": 0.735, "mean_absolute_difference_as_percent_of_the_mean_size": 12.0, "mean_absolute_difference_in_changes_between_members_as_percent_of_their_mean_size": 11.3}, "HSE06 against r²SCAN+rVV10": {"on_each_member's_sign": {"agree": 8, "disagree": 0}, "on_each_pair's_order": {"agree": 26, "disagree": 0, "too_close_to_tell": 2}, "mean_difference": 0.657, "mean_absolute_difference_as_percent_of_the_mean_size": 10.8, "mean_absolute_difference_in_changes_between_members_as_percent_of_their_mean_size": 14.6}}}, {"quantity": "the energy of the change from the bare film, against free NH3 and H2O at 0 K, in eV for each (O replaced by NH)", "methods_and_checks": ["Single points, in VASP unless another code is named, on r²SCAN+rVV10 structures that the learned potential PET-MAD searched, at 0 K with static nuclei. One-shot HSE06 is HSE06's energy and levels on r²SCAN+rVV10's orbitals, without self-consistency. It hasn't been checked against measurements. A search with twice the effort, from another seed, found a lower form, by over 0.02 J/m², in 3 of 34 films with an ending or moved ions that keep their phase. The largest gain was 0.09 J/m², or 8% of their mean surface energy. The records give the forms so found, but a film with no such start may have missed as much."], "members": [{"member": "antipolar orthorhombic (Pbca), (100)", "note": "The bare film that its change counts from is only metastable, 0.36 J/m² over one that has left the phase, in r²SCAN+rVV10.", "r²SCAN+rVV10": 0.906, "r²SCAN": 0.936, "PBEsol": 0.784, "LDA": 0.758, "one-shot HSE06": 0.823, "HSE06": 0.823}, {"member": "monoclinic (P2₁/c), (001)", "r²SCAN+rVV10": 1.031, "r²SCAN": 1.067, "PBEsol": 0.918, "LDA": 0.902, "one-shot HSE06": 0.956, "HSE06": 0.955}, {"member": "monoclinic (P2₁/c), (010)", "r²SCAN+rVV10": 1.059, "r²SCAN": 1.1, "PBEsol": 0.957, "LDA": 0.934, "one-shot HSE06": 0.996, "HSE06": 0.996}, {"member": "monoclinic (P2₁/c), (100)", "r²SCAN+rVV10": 0.866, "r²SCAN": 0.9, "PBEsol": 0.761, "LDA": 0.742, "one-shot HSE06": 0.798, "HSE06": 0.797}, {"member": "polar orthorhombic (Pca2₁), (010)", "note": "The bare film that its change counts from is only metastable, 0.40 J/m² over one that has left the phase, in r²SCAN+rVV10.", "r²SCAN+rVV10": 0.906, "r²SCAN": 0.936, "PBEsol": 0.781, "LDA": 0.755, "one-shot HSE06": 0.823, "HSE06": 0.823}, {"member": "polar orthorhombic (Pca2₁), (100)", "note": "The bare film that its change counts from is only metastable, 0.04 J/m² over one that has left the phase, in r²SCAN+rVV10.", "r²SCAN+rVV10": 1.084, "r²SCAN": 1.126, "PBEsol": 0.969, "LDA": 0.946, "one-shot HSE06": 1.021, "HSE06": 1.021}, {"member": "tetragonal (P4₂/nmc), (001)", "note": "A film that we count as having left this phase is 0.06 J/m² lower in r²SCAN+rVV10. The bare film that its change counts from is only metastable, 0.13 J/m² over one that has left the phase, in r²SCAN+rVV10.", "r²SCAN+rVV10": 1.133, "r²SCAN": 1.177, "PBEsol": 1.083, "LDA": 1.045, "one-shot HSE06": 1.104, "HSE06": 1.104}, {"member": "tetragonal (P4₂/nmc), (110)", "note": "A film that we count as having left this phase is 0.40 J/m² lower in r²SCAN+rVV10. Any faces with which it leaves its phase are passed over, so its faces needn't be those that it has at other thicknesses. The bare film that its change counts from is only metastable, 0.64 J/m² over one that has left the phase, in r²SCAN+rVV10.", "r²SCAN+rVV10": 0.882, "r²SCAN": 0.922, "PBEsol": 0.779, "LDA": 0.744, "one-shot HSE06": 0.8, "HSE06": 0.799}], "agreement": {"margin": 0.03, "all methods": {"on_each_member's_sign": {"agree": 8, "disagree": 0}, "on_each_pair's_order": {"agree": 20, "disagree": 0, "too_close_to_tell": 8}}, "r²SCAN against r²SCAN+rVV10": {"on_each_member's_sign": {"agree": 8, "disagree": 0}, "on_each_pair's_order": {"agree": 22, "disagree": 0, "too_close_to_tell": 6}, "mean_difference": 0.0371, "mean_absolute_difference_as_percent_of_the_mean_size": 3.8, "mean_absolute_difference_in_changes_between_members_as_percent_of_their_mean_size": 5.3}, "PBEsol against r²SCAN+rVV10": {"on_each_member's_sign": {"agree": 8, "disagree": 0}, "on_each_pair's_order": {"agree": 20, "disagree": 0, "too_close_to_tell": 8}, "mean_difference": -0.104, "mean_absolute_difference_as_percent_of_the_mean_size": 10.6, "mean_absolute_difference_in_changes_between_members_as_percent_of_their_mean_size": 19.3}, "LDA against r²SCAN+rVV10": {"on_each_member's_sign": {"agree": 8, "disagree": 0}, "on_each_pair's_order": {"agree": 20, "disagree": 0, "too_close_to_tell": 8}, "mean_difference": -0.13, "mean_absolute_difference_as_percent_of_the_mean_size": 13.2, "mean_absolute_difference_in_changes_between_members_as_percent_of_their_mean_size": 17.6}, "one-shot HSE06 against r²SCAN+rVV10": {"on_each_member's_sign": {"agree": 8, "disagree": 0}, "on_each_pair's_order": {"agree": 20, "disagree": 0, "too_close_to_tell": 8}, "mean_difference": -0.0683, "mean_absolute_difference_as_percent_of_the_mean_size": 6.9, "mean_absolute_difference_in_changes_between_members_as_percent_of_their_mean_size": 15.7}, "HSE06 against r²SCAN+rVV10": {"on_each_member's_sign": {"agree": 8, "disagree": 0}, "on_each_pair's_order": {"agree": 20, "disagree": 0, "too_close_to_tell": 8}, "mean_difference": -0.0686, "mean_absolute_difference_as_percent_of_the_mean_size": 7.0, "mean_absolute_difference_in_changes_between_members_as_percent_of_their_mean_size": 15.7}}}, {"quantity": "the mean surface stress, in N/m", "methods_and_checks": ["Single points, in VASP unless another code is named, on r²SCAN+rVV10 structures that the learned potential PET-MAD searched, at 0 K with static nuclei. One-shot HSE06 is HSE06's energy and levels on r²SCAN+rVV10's orbitals, without self-consistency. It hasn't been checked against measurements. A search with twice the effort, from another seed, found a lower form, by over 0.02 J/m², in 3 of 34 films with an ending or moved ions that keep their phase. The largest gain was 0.09 J/m², or 8% of their mean surface energy. The records give the forms so found, but a film with no such start may have missed as much."], "members": [{"member": "antipolar orthorhombic (Pbca), (100)", "note": "The bare film that its change counts from is only metastable, 0.36 J/m² over one that has left the phase, in r²SCAN+rVV10.", "r²SCAN+rVV10": -3.37}, {"member": "monoclinic (P2₁/c), (001)", "r²SCAN+rVV10": -0.11}, {"member": "monoclinic (P2₁/c), (010)", "r²SCAN+rVV10": -0.16}, {"member": "monoclinic (P2₁/c), (100)", "r²SCAN+rVV10": -1.11}, {"member": "polar orthorhombic (Pca2₁), (001)", "note": "It has left its phase, as it was cut, and its middle fits the monoclinic (P2₁/c) crystal."}, {"member": "polar orthorhombic (Pca2₁), (010)", "note": "The bare film that its change counts from is only metastable, 0.40 J/m² over one that has left the phase, in r²SCAN+rVV10.", "r²SCAN+rVV10": -3.14}, {"member": "polar orthorhombic (Pca2₁), (100)", "note": "The bare film that its change counts from is only metastable, 0.04 J/m² over one that has left the phase, in r²SCAN+rVV10.", "r²SCAN+rVV10": -2.27}, {"member": "tetragonal (P4₂/nmc), (001)", "note": "A film that we count as having left this phase is 0.06 J/m² lower in r²SCAN+rVV10. The bare film that its change counts from is only metastable, 0.13 J/m² over one that has left the phase, in r²SCAN+rVV10.", "r²SCAN+rVV10": 0.41}, {"member": "tetragonal (P4₂/nmc), (110)", "note": "A film that we count as having left this phase is 0.40 J/m² lower in r²SCAN+rVV10. Any faces with which it leaves its phase are passed over, so its faces needn't be those that it has at other thicknesses. The bare film that its change counts from is only metastable, 0.64 J/m² over one that has left the phase, in r²SCAN+rVV10.", "r²SCAN+rVV10": -0.04}]}, {"quantity": "the vacuum's level beside the polarisation's negative face, over that beside its positive one, in eV", "methods_and_checks": ["Single points, in VASP unless another code is named, on r²SCAN+rVV10 structures that the learned potential PET-MAD searched, at 0 K with static nuclei. One-shot HSE06 is HSE06's energy and levels on r²SCAN+rVV10's orbitals, without self-consistency. It hasn't been checked against measurements. A search with twice the effort, from another seed, found a lower form, by over 0.02 J/m², in 3 of 34 films with an ending or moved ions that keep their phase. The largest gain was 0.09 J/m², or 8% of their mean surface energy. The records give the forms so found, but a film with no such start may have missed as much. With hydrogen on the faces, the levels depend on which of several nearly tied arrangements is lowest. In 33 of our first 94 watered films with several forms, those within 0.1 eV of each other differed by over 0.5 eV in the vacuum's step, and by up to 1.9 eV, or 30% of an ionisation energy."], "members": [{"member": "polar orthorhombic (Pca2₁), (001)", "note": "It has left its phase, as it was cut, and its middle fits the monoclinic (P2₁/c) crystal.", "r²SCAN+rVV10": -0.01, "r²SCAN": -0.01, "PBEsol": -0.01, "LDA": -0.01}, {"member": "polar orthorhombic (Pca2₁), (100)", "note": "The bare film that its change counts from is only metastable, 0.04 J/m² over one that has left the phase, in r²SCAN+rVV10.", "r²SCAN+rVV10": 0.17, "r²SCAN": 0.17, "PBEsol": 0.15, "LDA": 0.15}], "agreement": {"margin": 0.05, "all methods": {"on_each_member's_sign": {"agree": 1, "disagree": 0, "too_close_to_tell": 1}, "on_each_pair's_order": {"agree": 1, "disagree": 0}}, "r²SCAN against r²SCAN+rVV10": {"on_each_member's_sign": {"agree": 1, "disagree": 0, "too_close_to_tell": 1}, "on_each_pair's_order": {"agree": 1, "disagree": 0}, "mean_difference": 0.0, "mean_absolute_difference_as_percent_of_the_mean_size": 0.0, "mean_absolute_difference_in_changes_between_members_as_percent_of_their_mean_size": 0.0}, "PBEsol against r²SCAN+rVV10": {"on_each_member's_sign": {"agree": 1, "disagree": 0, "too_close_to_tell": 1}, "on_each_pair's_order": {"agree": 1, "disagree": 0}, "mean_difference": -0.01, "mean_absolute_difference_as_percent_of_the_mean_size": 11.1, "mean_absolute_difference_in_changes_between_members_as_percent_of_their_mean_size": 11.1}, "LDA against r²SCAN+rVV10": {"on_each_member's_sign": {"agree": 1, "disagree": 0, "too_close_to_tell": 1}, "on_each_pair's_order": {"agree": 1, "disagree": 0}, "mean_difference": -0.01, "mean_absolute_difference_as_percent_of_the_mean_size": 11.1, "mean_absolute_difference_in_changes_between_members_as_percent_of_their_mean_size": 11.1}}}, {"quantity": "the polar shift in the film's middle, as a percentage of the crystal's", "methods_and_checks": ["Single points, in VASP unless another code is named, on r²SCAN+rVV10 structures that the learned potential PET-MAD searched, at 0 K with static nuclei. One-shot HSE06 is HSE06's energy and levels on r²SCAN+rVV10's orbitals, without self-consistency. It hasn't been checked against measurements. A search with twice the effort, from another seed, found a lower form, by over 0.02 J/m², in 3 of 34 films with an ending or moved ions that keep their phase. The largest gain was 0.09 J/m², or 8% of their mean surface energy. The records give the forms so found, but a film with no such start may have missed as much. With hydrogen on the faces, the levels depend on which of several nearly tied arrangements is lowest. In 33 of our first 94 watered films with several forms, those within 0.1 eV of each other differed by over 0.5 eV in the vacuum's step, and by up to 1.9 eV, or 30% of an ionisation energy."], "members": [{"member": "polar orthorhombic (Pca2₁), (001)", "note": "It has left its phase, as it was cut, and its middle fits the monoclinic (P2₁/c) crystal."}, {"member": "polar orthorhombic (Pca2₁), (010)", "note": "The bare film that its change counts from is only metastable, 0.40 J/m² over one that has left the phase, in r²SCAN+rVV10.", "r²SCAN+rVV10": 109.0}, {"member": "polar orthorhombic (Pca2₁), (100)", "note": "The bare film that its change counts from is only metastable, 0.04 J/m² over one that has left the phase, in r²SCAN+rVV10.", "r²SCAN+rVV10": 95.0}]}]}